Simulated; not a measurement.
{"material": "amorphous Sb₃₁Te₄₅Se₂₄", "family": "selector and phase-change alloys", "design": {"base": "Te", "second": "Se", "second_percent": 24, "third": "Sb", "third_percent": 31, "fourth": null, "fourth_percent": 0}, "nominal_atomic_percent": {"Sb": 31.0, "Se": 24.0, "Te": 45.0}, "method": "One cell of this glass, which learned potentials quenched from the melt and DFT then relaxed. One cell's values scatter about the glass's. The melts were cooled under a load, which was chosen to bring six trial glasses near their measured densities. So fast a quench leaves more disorder than a real glass has, and the composition may really crystallise or unmix. The cells were relaxed in r²SCAN+rVV10 at one k-point, without spin, first by VASP and then more tightly by our DFT code, which moved this cell's atoms by up to 0.03 Å. The density, the neighbours, the spectrum and HSE06's levels are our DFT code's, of the cells as it left them. The moduli, the formation energy and any dielectric constant are VASP's, of the cells as VASP had left them. A cell counts as relaxed if no force is over 0.15 eV/Å. A learned potential proposes how the ions follow a strain or a field, and directions in which it slides are pinned. That can leave one cell's modulus a fifth too high. The moduli are Voigt's averages, an upper bound. Neighbours are counted within 0.4 Å of the sum of their covalent radii but not across four-membered rings, and their means are over the atoms. The mean bond length averages each kind of bond's median. The formation energy is from the elements' crystals and molecules, whose runs had their own cutoff and k-meshes, with no correction. The electrons' responses are plain r²SCAN's. The spectrum is our DFT code's, of independent electrons on a 2×2×2 mesh, with the empty bands raised by HSE06's shift. Tauc's line is fitted where α is 100,000 to 400,000 per cm. The index is at 1550 nm, from that spectrum alone. The index leaves out the defects' absorption, below the Tauc gap or under 0.25 eV in r²SCAN. From that cut up to the foot of the range of Tauc's fit, or to 0.2 eV above the cut if that is higher, ε₂ is capped by a curve of Tauc's form, (1 − cut/E)², which is scaled to meet the spectrum there, so that ε₂ falls to zero with no step. That shape is a choice. The cut, and the share of ε₂ that the cap keeps, are the whole glass's. A nearly gapless cell's index can be a fifth from the others'. In plain r²SCAN this cell's gap is 0.29 eV at Γ, but 0.05 eV on the spectrum's mesh, so a gap at Γ overstates its band gap.", "check_against_measurements": {"summary": "Against measurements on chalcogenide films and glasses, this method's mean error, and its root-mean-square error in a change, were: density 3% low and 4% (32 cases, and 1 with no value); Young's modulus 14% low and 20% (32 cases); index 7% high and 11% (18 cases); dielectric constant κ 4% high and 24% (8 cases, and 2 with no value); Tauc gap 22% low and 29% (27 cases). Over amorphous materials of all sorts, they were 1% high and 2% for 50 bond lengths, and 1% high and 13% for 53 coordination numbers. Between like materials the Tauc gap did no better than predicting no change. There were too few cases to judge dielectric constant κ. No formation energy or thermal conductivity was compared. The check didn't have the cap on the spectrum, or our DFT code's relaxation, spectra and levels, so the errors with those are untested.", "properties": {"density": {"bar": "met", "least_change_taken_as_resolved": "10%"}, "Young's modulus": {"bar": "missed, with an error in a change of 20%, against a bar of 13% and 44% for predicting no change", "least_change_taken_as_resolved": "22%"}, "refractive index": {"bar": "missed, with an error in a change of 11%, against a bar of 3.5% and 22% for predicting no change", "least_change_taken_as_resolved": "13%"}, "mean bond length": {"bar": "missed, with an error in a change of 2.7% among films, against a bar of 2% and 22% for predicting no change", "least_change_taken_as_resolved": "4%"}, "mean coordination number": {"bar": "missed, with an error in a change of 13% (15% among films), against a bar of 10% and 69% for predicting no change", "least_change_taken_as_resolved": "17%"}}, "failed": {"Tauc gap, between like materials": "an error in a change of 29%, against a bar of 9% and 24% for predicting no change"}}, "atoms_in_the_cell": {"Sb": 30, "Se": 23, "Te": 44}, "density_g_per_cm3": 5.723, "youngs_modulus_gpa": null, "mean_coordination": 2.392, "mean_bond_length_angstrom": 2.777, "formation_energy_ev_per_atom": -0.047, "refractive_index": 4.297, "tauc_gap_ev": 0.611, "bulk_modulus_gpa": null, "shear_modulus_gpa": null, "hse06_gap_between_levels_at_gamma_ev": 0.445, "failures": ["It gave no response to a field. As VASP had left it, its gap in r²SCAN is under 0.25 eV, which is too narrow for a finite field."], "structure_from_the_learned_potential": {"cubic_cell_side_angstrom": 14.66, "positions_angstrom": {"Sb": [[6.665, 7.293, 14.516], [14.647, 11.185, 0.578], [8.127, 10.317, 1.933], [2.906, 1.804, 6.342], [7.944, 13.617, 8.201], [0.307, 9.557, 4.663], [6.218, 13.603, 3.661], [11.438, 6.864, 8.576], [11.476, 14.647, 6.058], [4.333, 3.253, 9.324], [12.501, 7.667, 1.92], [9.776, 0.01, 11.431], [3.184, 7.902, 10.492], [8.317, 2.393, 14.3], [12.701, 1.507, 0.035], [4.044, 9.419, 1.975], [0.658, 2.668, 11.057], [4.977, 8.424, 7.024], [4.207, 2.254, 2.494], [14.021, 13.862, 9.028], [5.325, 13.674, 11.057], [8.475, 5.439, 11.639], [2.213, 13.982, 13.802], [1.017, 13.417, 5.35], [7.235, 4.611, 3.274], [13.127, 8.114, 12.26], [9.919, 13.23, 0.511], [1.487, 6.221, 13.815], [4.091, 2.89, 13.2], [0.24, 4.909, 5.131]], "Se": [[4.494, 0.557, 14.424], [2.135, 3.701, 8.012], [13.547, 5.92, 13.72], [8.317, 9.364, 14.221], [5.296, 12.926, 8.57], [10.279, 2.439, 12.58], [6.755, 2.047, 3.009], [2.403, 5.534, 11.425], [4.437, 8.717, 14.186], [3.819, 14.512, 3.965], [3.231, 1.4, 10.834], [4.479, 6.503, 8.665], [7.7, 0.899, 9.961], [3.673, 3.833, 4.626], [0.637, 9.066, 2.039], [2.345, 11.279, 4.791], [5.23, 1.677, 7.458], [14.235, 0.401, 11.475], [8.129, 14.232, 13.481], [2.451, 12.209, 1.03], [6.674, 2.976, 12.301], [6.459, 7.022, 11.9], [10.76, 13.664, 8.33]], "Te": [[10.538, 0.983, 1.888], [7.525, 8.824, 8.381], [6.454, 8.289, 3.06], [12.22, 10.748, 10.607], [13.435, 1.975, 7.584], [9.725, 6.764, 2.376], [11.878, 9.605, 8.072], [13.181, 2.679, 4.472], [13.978, 6.108, 9.577], [1.141, 9.02, 12.921], [3.15, 12.058, 11.838], [3.536, 10.443, 8.472], [9.25, 2.023, 6.307], [12.913, 6.904, 5.238], [0.204, 11.588, 10.703], [1.237, 8.726, 8.542], [12.521, 4.206, 10.966], [5.96, 12.081, 1.253], [10.148, 7.678, 10.986], [11.019, 3.1, 8.566], [5.771, 11.478, 5.483], [10.25, 8.701, 5.176], [9.55, 5.293, 14.628], [4.739, 4.749, 0.799], [2.244, 7.543, 5.405], [13.551, 12.899, 2.679], [1.027, 2.982, 13.867], [3.346, 6.675, 2.901], [6.54, 11.182, 11.699], [11.902, 9.522, 14.448], [0.768, 4.985, 2.33], [8.297, 6.48, 7.055], [8.546, 11.167, 6.008], [0.176, 0.441, 1.598], [13.397, 12.211, 6.419], [11.59, 10.087, 3.176], [9.774, 4.15, 4.528], [5.785, 5.022, 5.708], [9.643, 13.018, 4.278], [2.036, 13.978, 8.061], [7.992, 4.405, 8.948], [12.744, 3.94, 1.944], [8.789, 11.724, 10.231], [12.115, 13.381, 13.468]]}}, "structure_relaxed_by_dft": {"cubic_cell_side_angstrom": 14.761, "positions_angstrom": {"Sb": [[6.535, 7.421, 14.7], [0.062, 11.562, 0.519], [8.301, 10.327, 2.023], [2.885, 1.788, 6.234], [7.961, 13.526, 8.109], [0.291, 9.829, 4.749], [6.296, 13.793, 4.014], [11.317, 7.107, 9.004], [11.35, 14.583, 5.915], [4.424, 3.106, 9.261], [12.956, 8.102, 1.697], [9.941, 14.6, 11.608], [3.25, 7.884, 10.547], [8.316, 2.313, 14.296], [12.742, 1.677, 0.041], [4.215, 9.737, 2.127], [0.744, 2.621, 10.841], [4.993, 8.385, 7.034], [4.034, 2.298, 2.349], [14.062, 14.019, 8.939], [5.501, 13.857, 11.06], [8.471, 5.547, 11.896], [2.367, 14.087, 13.843], [0.915, 13.587, 5.287], [7.173, 4.588, 3.195], [13.159, 8.309, 12.415], [10.128, 13.361, 0.628], [1.558, 5.806, 13.878], [4.239, 2.852, 13.149], [0.176, 4.854, 5.216]], "Se": [[4.597, 0.59, 14.517], [2.301, 3.759, 7.976], [13.593, 6.206, 13.976], [8.327, 9.346, 14.406], [5.34, 12.918, 8.692], [10.23, 2.269, 12.493], [6.599, 2.065, 2.736], [2.378, 5.479, 11.416], [4.406, 8.955, 14.435], [3.823, 14.577, 4.099], [3.138, 1.279, 10.726], [4.63, 6.514, 8.777], [7.823, 0.557, 9.997], [3.571, 3.881, 4.52], [0.627, 9.398, 1.963], [2.287, 11.467, 4.733], [5.217, 1.594, 7.295], [14.324, 0.397, 11.38], [8.301, 14.006, 13.589], [2.501, 12.459, 1.115], [6.712, 2.906, 12.249], [6.41, 7.102, 12.087], [10.798, 13.639, 8.215]], "Te": [[10.568, 1.193, 1.85], [7.677, 8.808, 8.226], [6.505, 8.413, 3.135], [12.311, 11.096, 10.957], [13.614, 1.814, 7.665], [10.037, 6.765, 2.674], [12.031, 9.803, 8.483], [13.15, 2.799, 4.463], [13.897, 6.255, 9.792], [1.094, 9.366, 12.881], [3.41, 12.104, 12.085], [3.537, 10.431, 8.514], [9.241, 1.898, 6.448], [13.125, 6.977, 6.05], [0.374, 11.612, 11.361], [1.258, 8.746, 8.706], [12.569, 4.177, 11.043], [6.267, 12.329, 1.499], [10.137, 7.874, 11.477], [11.26, 3.084, 8.687], [5.873, 11.467, 5.587], [10.748, 8.209, 4.932], [9.216, 5.052, 14.735], [4.493, 4.679, 0.662], [2.239, 7.687, 5.584], [13.594, 13.132, 2.632], [0.999, 3.009, 13.751], [3.207, 7.044, 3.045], [6.876, 11.395, 11.811], [12.004, 9.89, 14.539], [0.472, 5.49, 2.466], [8.45, 6.267, 6.779], [8.626, 10.948, 5.892], [0.105, 0.595, 1.575], [13.513, 12.163, 6.37], [11.869, 10.233, 3.346], [9.641, 3.949, 4.59], [5.723, 5.006, 5.627], [9.623, 13.025, 4.224], [1.974, 14.031, 7.965], [8.341, 4.524, 8.893], [12.696, 4.076, 1.99], [8.716, 11.231, 9.858], [12.256, 13.65, 13.604]]}}, "structure_as_vasp_had_left_it": {"cubic_cell_side_angstrom": 14.763, "positions_angstrom": {"Sb": [[6.53, 7.416, 14.7], [0.052, 11.548, 0.504], [8.313, 10.32, 2.018], [2.886, 1.783, 6.242], [7.964, 13.537, 8.107], [0.276, 9.83, 4.739], [6.3, 13.795, 3.994], [11.331, 7.1, 8.991], [11.363, 14.588, 5.919], [4.419, 3.114, 9.277], [12.961, 8.08, 1.69], [9.941, 14.605, 11.614], [3.259, 7.886, 10.548], [8.32, 2.308, 14.315], [12.753, 1.678, 0.034], [4.211, 9.758, 2.117], [0.725, 2.627, 10.84], [4.991, 8.372, 7.016], [4.025, 2.296, 2.357], [14.066, 14.007, 8.937], [5.502, 13.891, 11.062], [8.467, 5.539, 11.895], [2.359, 14.083, 13.843], [0.923, 13.587, 5.272], [7.169, 4.604, 3.188], [13.153, 8.31, 12.41], [10.125, 13.359, 0.643], [1.569, 5.815, 13.889], [4.225, 2.854, 13.149], [0.194, 4.847, 5.224]], "Se": [[4.586, 0.591, 14.531], [2.286, 3.752, 7.988], [13.59, 6.213, 13.992], [8.334, 9.34, 14.399], [5.348, 12.926, 8.698], [10.237, 2.275, 12.505], [6.597, 2.074, 2.736], [2.382, 5.475, 11.421], [4.405, 8.964, 14.426], [3.82, 14.587, 4.094], [3.139, 1.275, 10.738], [4.627, 6.504, 8.77], [7.826, 0.57, 10.001], [3.571, 3.886, 4.532], [0.628, 9.386, 1.949], [2.291, 11.457, 4.733], [5.224, 1.607, 7.305], [14.314, 0.396, 11.382], [8.296, 14.018, 13.604], [2.498, 12.449, 1.111], [6.711, 2.907, 12.265], [6.407, 7.104, 12.08], [10.809, 13.647, 8.227]], "Te": [[10.577, 1.2, 1.854], [7.67, 8.804, 8.221], [6.498, 8.412, 3.131], [12.32, 11.099, 10.966], [13.606, 1.808, 7.657], [10.039, 6.753, 2.672], [12.031, 9.81, 8.482], [13.157, 2.794, 4.468], [13.916, 6.261, 9.796], [1.097, 9.358, 12.883], [3.423, 12.104, 12.077], [3.549, 10.425, 8.515], [9.251, 1.898, 6.458], [13.131, 6.976, 6.049], [0.393, 11.616, 11.363], [1.257, 8.751, 8.706], [12.585, 4.177, 11.045], [6.259, 12.311, 1.483], [10.138, 7.871, 11.466], [11.245, 3.095, 8.676], [5.86, 11.482, 5.59], [10.75, 8.21, 4.939], [9.205, 5.061, 14.758], [4.482, 4.692, 0.662], [2.229, 7.684, 5.587], [13.596, 13.123, 2.635], [0.996, 3.013, 13.759], [3.206, 7.047, 3.044], [6.892, 11.421, 11.822], [12.003, 9.892, 14.545], [0.482, 5.49, 2.469], [8.46, 6.281, 6.786], [8.619, 10.946, 5.895], [0.115, 0.583, 1.572], [13.525, 12.157, 6.376], [11.87, 10.227, 3.338], [9.644, 3.959, 4.587], [5.721, 5.016, 5.633], [9.615, 13.036, 4.226], [1.983, 14.032, 7.961], [8.337, 4.525, 8.906], [12.704, 4.069, 1.985], [8.732, 11.245, 9.868], [12.253, 13.645, 13.607]]}}, "notes_on_the_results": {"why_null": "Values of youngs_modulus_gpa, bulk_modulus_gpa and shear_modulus_gpa that aren't known to be sound are left out."}, "run_times": ["melt and quench on a learned NEP in LAMMPS, and an anneal on PET-MAD-S 1.6, 6 runs (97 to 103 atoms): 653 to 1,347 s each on 4 vCPUs (AMD EPYC).", "r²SCAN+rVV10 relaxation in our DFT code, 6 runs (97 to 103 atoms): 92 to 201 s each on 8 vCPUs (AMD EPYC, Intel Xeon).", "r²SCAN optical spectrum and HSE06 levels in our DFT code, 6 runs (97 to 103 atoms): 123 to 176 s each on 16 vCPUs (AMD EPYC)."]}